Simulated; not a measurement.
{"series": "on hydroxylated monoclinic HfO₂(-111), with 2.3 terminal OH and 2.3 bridging OH per nm²: first M(C₅H₅)(NMe₂)₃ binds at O–H and loses NMe₂ as HNMe₂; and in this step the grafted group loses NMe₂ as HNMe₂ to another O–H", "what_changes": "the central atom M", "about": "These values are gathered from the members' own records, and the series may have further members that aren't given here. A pair of members is compared in the methods that have both. The methods disagree on it if two put it in opposite orders, each by more than any stated margin, and it's otherwise too close to tell if one is within that margin. Signs are counted likewise. A percentage is null where the mean size is within the margin. Agreement between methods doesn't show that they're right.", "quantities": [{"quantity": "the barrier from the lowest earlier minimum on the surface to the saddle, in eV", "methods_and_checks": ["Plane-wave PAW DFT on slabs in the DFT code, with no zero-point terms. A learned potential proposed the structures, r²SCAN+rVV10 converged them, and any other method is a single point on those. This sort of step missed our check against measurements. Against 4 measured apparent activation energies, of silanes with silica's OH and of water with Al–CH₃, with zero-point terms added, r²SCAN+rVV10 was off by 0.27 eV on average (31% of their mean size), and too low in 2. On the same structures the error was 0.26 eV (30%) in HSE06-D3(BJ), 0.28 eV (33%) in rev-vdW-DF2, 0.48 eV (56%) in RPBE. Of 5 differences over 0.3 eV between those cases, r²SCAN+rVV10 had the right sign in 3, and was off by 0.45 eV (55%) on average. One reference was measured in supercritical CO₂, and one is our slope through two measured rates. No barrier of a metal precursor, or on a nitride, was checked. As a rough test of energies, one molecule's ligand exchanges in r²SCAN+rVV10 released this share of a whole cycle's measured heat, which includes the film's condensation: 72% for Al₂O₃. RPBE has no dispersion term, so can put a state that dispersion binds, as it does a large adsorbed molecule, far too high. The methods' agreement is therefore also counted without it."], "members": [{"member": "Hf", "note": "Its own record lists a doubt.", "r²SCAN+rVV10": 0.9, "HSE06-D3(BJ)": 0.93, "rev-vdW-DF2": 0.79, "RPBE": 0.36, "ωB97M-V": 1.08}, {"member": "Zr", "note": "Its own record lists a doubt.", "r²SCAN+rVV10": 1.22, "HSE06-D3(BJ)": 1.31, "rev-vdW-DF2": 1.11, "RPBE": 0.99, "ωB97M-V": 1.36}], "agreement": {"margin": 0.03, "all methods but RPBE": {"on_each_member's_sign": {"agree": 2, "disagree": 0}, "on_each_pair's_order": {"agree": 1, "disagree": 0}}, "all methods": {"on_each_member's_sign": {"agree": 2, "disagree": 0}, "on_each_pair's_order": {"agree": 1, "disagree": 0}}, "HSE06-D3(BJ) against r²SCAN+rVV10": {"on_each_member's_sign": {"agree": 2, "disagree": 0}, "on_each_pair's_order": {"agree": 1, "disagree": 0}, "mean_difference": 0.06, "mean_absolute_difference_as_percent_of_the_mean_size": 5.7, "mean_absolute_difference_in_changes_between_members_as_percent_of_their_mean_size": 18.8}, "rev-vdW-DF2 against r²SCAN+rVV10": {"on_each_member's_sign": {"agree": 2, "disagree": 0}, "on_each_pair's_order": {"agree": 1, "disagree": 0}, "mean_difference": -0.11, "mean_absolute_difference_as_percent_of_the_mean_size": 10.4, "mean_absolute_difference_in_changes_between_members_as_percent_of_their_mean_size": 0.0}, "ωB97M-V against r²SCAN+rVV10": {"on_each_member's_sign": {"agree": 2, "disagree": 0}, "on_each_pair's_order": {"agree": 1, "disagree": 0}, "mean_difference": 0.16, "mean_absolute_difference_as_percent_of_the_mean_size": 15.1, "mean_absolute_difference_in_changes_between_members_as_percent_of_their_mean_size": 12.5}, "RPBE against r²SCAN+rVV10": {"on_each_member's_sign": {"agree": 2, "disagree": 0}, "on_each_pair's_order": {"agree": 1, "disagree": 0}, "mean_difference": -0.385, "mean_absolute_difference_as_percent_of_the_mean_size": 36.3, "mean_absolute_difference_in_changes_between_members_as_percent_of_their_mean_size": 96.9}}}, {"quantity": "the largest rise on the whole way from the reactants to the products, any desorption included, in eV", "methods_and_checks": ["Plane-wave PAW DFT on slabs in the DFT code, with no zero-point terms. A learned potential proposed the structures, r²SCAN+rVV10 converged them, and any other method is a single point on those. This sort of step missed our check against measurements. Against 4 measured apparent activation energies, of silanes with silica's OH and of water with Al–CH₃, with zero-point terms added, r²SCAN+rVV10 was off by 0.27 eV on average (31% of their mean size), and too low in 2. On the same structures the error was 0.26 eV (30%) in HSE06-D3(BJ), 0.28 eV (33%) in rev-vdW-DF2, 0.48 eV (56%) in RPBE. Of 5 differences over 0.3 eV between those cases, r²SCAN+rVV10 had the right sign in 3, and was off by 0.45 eV (55%) on average. One reference was measured in supercritical CO₂, and one is our slope through two measured rates. No barrier of a metal precursor, or on a nitride, was checked. As a rough test of energies, one molecule's ligand exchanges in r²SCAN+rVV10 released this share of a whole cycle's measured heat, which includes the film's condensation: 72% for Al₂O₃. RPBE has no dispersion term, so can put a state that dispersion binds, as it does a large adsorbed molecule, far too high. The methods' agreement is therefore also counted without it."], "members": [{"member": "Hf", "note": "Its own record lists a doubt.", "r²SCAN+rVV10": 0.96, "HSE06-D3(BJ)": 0.98, "rev-vdW-DF2": 0.79, "RPBE": 0.36, "ωB97M-V": 1.08}, {"member": "Zr", "note": "Its own record lists a doubt.", "r²SCAN+rVV10": 1.45, "HSE06-D3(BJ)": 1.43, "rev-vdW-DF2": 1.2, "RPBE": 0.99, "ωB97M-V": 1.55}], "agreement": {"margin": 0.03, "all methods but RPBE": {"on_each_member's_sign": {"agree": 2, "disagree": 0}, "on_each_pair's_order": {"agree": 1, "disagree": 0}}, "all methods": {"on_each_member's_sign": {"agree": 2, "disagree": 0}, "on_each_pair's_order": {"agree": 1, "disagree": 0}}, "HSE06-D3(BJ) against r²SCAN+rVV10": {"on_each_member's_sign": {"agree": 2, "disagree": 0}, "on_each_pair's_order": {"agree": 1, "disagree": 0}, "mean_difference": 0.0, "mean_absolute_difference_as_percent_of_the_mean_size": 1.7, "mean_absolute_difference_in_changes_between_members_as_percent_of_their_mean_size": 8.2}, "rev-vdW-DF2 against r²SCAN+rVV10": {"on_each_member's_sign": {"agree": 2, "disagree": 0}, "on_each_pair's_order": {"agree": 1, "disagree": 0}, "mean_difference": -0.21, "mean_absolute_difference_as_percent_of_the_mean_size": 17.4, "mean_absolute_difference_in_changes_between_members_as_percent_of_their_mean_size": 16.3}, "ωB97M-V against r²SCAN+rVV10": {"on_each_member's_sign": {"agree": 2, "disagree": 0}, "on_each_pair's_order": {"agree": 1, "disagree": 0}, "mean_difference": 0.11, "mean_absolute_difference_as_percent_of_the_mean_size": 9.1, "mean_absolute_difference_in_changes_between_members_as_percent_of_their_mean_size": 4.1}, "RPBE against r²SCAN+rVV10": {"on_each_member's_sign": {"agree": 2, "disagree": 0}, "on_each_pair's_order": {"agree": 1, "disagree": 0}, "mean_difference": -0.53, "mean_absolute_difference_as_percent_of_the_mean_size": 44.0, "mean_absolute_difference_in_changes_between_members_as_percent_of_their_mean_size": 28.6}}}, {"quantity": "the reaction energy, in eV", "methods_and_checks": ["Plane-wave PAW DFT on slabs in the DFT code, with no zero-point terms. A learned potential proposed the structures, r²SCAN+rVV10 converged them, and any other method is a single point on those. This sort of step missed our check against measurements. Against 4 measured apparent activation energies, of silanes with silica's OH and of water with Al–CH₃, with zero-point terms added, r²SCAN+rVV10 was off by 0.27 eV on average (31% of their mean size), and too low in 2. On the same structures the error was 0.26 eV (30%) in HSE06-D3(BJ), 0.28 eV (33%) in rev-vdW-DF2, 0.48 eV (56%) in RPBE. Of 5 differences over 0.3 eV between those cases, r²SCAN+rVV10 had the right sign in 3, and was off by 0.45 eV (55%) on average. One reference was measured in supercritical CO₂, and one is our slope through two measured rates. No barrier of a metal precursor, or on a nitride, was checked. As a rough test of energies, one molecule's ligand exchanges in r²SCAN+rVV10 released this share of a whole cycle's measured heat, which includes the film's condensation: 72% for Al₂O₃. RPBE has no dispersion term, so can put a state that dispersion binds, as it does a large adsorbed molecule, far too high. The methods' agreement is therefore also counted without it."], "members": [{"member": "Hf", "note": "Its own record lists a doubt.", "r²SCAN+rVV10": 0.96, "HSE06-D3(BJ)": 0.98, "rev-vdW-DF2": 0.77, "RPBE": -0.44, "ωB97M-V": 1.0}, {"member": "Zr", "note": "Its own record lists a doubt.", "r²SCAN+rVV10": 0.97, "HSE06-D3(BJ)": 0.97, "rev-vdW-DF2": 0.77, "RPBE": -0.45, "ωB97M-V": 0.99}], "agreement": {"margin": 0.03, "all methods but RPBE": {"on_each_member's_sign": {"agree": 2, "disagree": 0}, "on_each_pair's_order": {"agree": 0, "disagree": 0, "too_close_to_tell": 1}}, "all methods": {"on_each_member's_sign": {"agree": 0, "disagree": 2}, "on_each_pair's_order": {"agree": 0, "disagree": 0, "too_close_to_tell": 1}}, "HSE06-D3(BJ) against r²SCAN+rVV10": {"on_each_member's_sign": {"agree": 2, "disagree": 0}, "on_each_pair's_order": {"agree": 0, "disagree": 0, "too_close_to_tell": 1}, "mean_difference": 0.01, "mean_absolute_difference_as_percent_of_the_mean_size": 1.0, "mean_absolute_difference_in_changes_between_members_as_percent_of_their_mean_size": null}, "rev-vdW-DF2 against r²SCAN+rVV10": {"on_each_member's_sign": {"agree": 2, "disagree": 0}, "on_each_pair's_order": {"agree": 0, "disagree": 0, "too_close_to_tell": 1}, "mean_difference": -0.195, "mean_absolute_difference_as_percent_of_the_mean_size": 20.2, "mean_absolute_difference_in_changes_between_members_as_percent_of_their_mean_size": null}, "ωB97M-V against r²SCAN+rVV10": {"on_each_member's_sign": {"agree": 2, "disagree": 0}, "on_each_pair's_order": {"agree": 0, "disagree": 0, "too_close_to_tell": 1}, "mean_difference": 0.03, "mean_absolute_difference_as_percent_of_the_mean_size": 3.1, "mean_absolute_difference_in_changes_between_members_as_percent_of_their_mean_size": null}, "RPBE against r²SCAN+rVV10": {"on_each_member's_sign": {"agree": 0, "disagree": 2}, "on_each_pair's_order": {"agree": 0, "disagree": 0, "too_close_to_tell": 1}, "mean_difference": -1.41, "mean_absolute_difference_as_percent_of_the_mean_size": 146.1, "mean_absolute_difference_in_changes_between_members_as_percent_of_their_mean_size": null}}}]}